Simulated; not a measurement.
{"series": "Mo through openings in monolayer h-BN", "what_changes": "the opening", "about": "These values are gathered from the members' own records, and the series may have further members that aren't given here. A pair of members is compared in the methods that have both. The methods disagree on it if two put it in opposite orders, each by more than any stated margin, and it's otherwise too close to tell if one is within that margin. Signs are counted likewise. A percentage is null where the mean size is within the margin. Agreement between methods doesn't show that they're right.", "quantities": [{"quantity": "the barrier for one neutral atom to pass through, from where it lands on the upper face (0 where it falls into the opening; a low one can hide a deep trap, as it leaves out the energy to get away), in eV", "methods_and_checks": ["Plane-wave PAW DFT in our DFT code, on a neutral, free-standing sheet. r²SCAN+rVV10 (in TaS₂ and NbS₂, rev-vdW-DF2) relaxed the minima and paths, which the learned potential PET-MAD-S 1.6 proposed, and the other functionals are single points at its structures. The barriers are unchecked, as we found no measured one for a metal's passage through a known opening. Against related measurements, mostly on supported sheets or bulk crystals, r²SCAN+rVV10 missed two of our marks. Taking a top under the free atom's energy plus 0.3 eV as passable, it gave 4 of 5 reported outcomes (3 of them inferred with DFT's help), but not the only one that was blocked, Au at bilayer silica. For K on graphene it gave a binding 46% (0.46 eV) stronger, and a height just over 7% lower, than those on graphite, against marks of 25% and 7%. It met our marks on 6 bond lengths in graphene's holes (1.2% off on average; 4 are EXAFS fits of N-doped carbon powders) and on adatoms' sites and magnetism (5 of 6 right, but not Co's site). The search can miss a lower path or minimum. A second one, with other random starts and twice the effort, moved 5 of 58 random cases' barriers by over 0.1 eV: one down by 0.4 eV (53%), and four up by 8 to 14%. Another learned potential led DFT to a barrier over 0.1 eV lower in 2 of 27 (by 4 to 5%), and to such a deeper minimum in 1 of 28 (by 7% of its binding). Cells about twice as large moved 10 barriers by 0.05 eV on average (1.5% of their mean, but 45% of the smallest), and their binding energies by up to 7%, though the cases that depend most on the k-mesh weren't among them. In 4 cases VASP, on the same structures, differed by up to 0.02 eV in the barrier (at most 8%) and up to 0.13 eV in the binding energy (29% of that one)."], "members": [{"member": "a 21.8° tilt boundary of pentagons and heptagons, with B–B bonds", "note": "In r²SCAN+rVV10 the cell's moment is 6 μB at the upper landing and 2 at the top, so the barrier assumes that the spin changes freely on the way.", "r²SCAN+rVV10": 3.15, "HSE06+rVV10": 3.28, "rev-vdW-DF2": 2.36, "RPBE": 2.66}, {"member": "a 21.8° tilt boundary of pentagons and heptagons, with N–N bonds", "note": "A trap lies on the path, out of which the atom has to climb about 2.3 eV in r²SCAN+rVV10, more than the barrier from above. On the way from below the atom meets a trap, out of which it has to climb about 2.3 eV in r²SCAN+rVV10, more than the barrier from that side. The highest hop stays outside the sheet, on one face, so the crossing itself is easier than the barrier.", "r²SCAN+rVV10": 0.84, "HSE06+rVV10": 1.11, "rev-vdW-DF2": 0.68, "RPBE": 0.76}, {"member": "no defect", "note": "In r²SCAN+rVV10 the cell's moment is 6 μB at the upper landing and 0 at the top, so the barrier assumes that the spin changes freely on the way.", "r²SCAN+rVV10": 5.81, "HSE06+rVV10": 6.11, "rev-vdW-DF2": 4.64, "RPBE": 4.94}, {"member": "a single B vacancy", "note": "In r²SCAN+rVV10 the opening holds the atom 9.0 eV more tightly than the perfect sheet does, so getting away costs more than passing.", "r²SCAN+rVV10": 2.22, "HSE06+rVV10": 2.19, "rev-vdW-DF2": 2.09, "RPBE": 2.12}, {"member": "a single B vacancy whose 3 rim atoms are replaced by O", "note": "In r²SCAN+rVV10 the cell's moment is 6 μB at the upper landing and 2 at the top, so the barrier assumes that the spin changes freely on the way.", "r²SCAN+rVV10": 3.26, "HSE06+rVV10": 3.38, "rev-vdW-DF2": 2.51, "RPBE": 2.94}, {"member": "a single N vacancy", "note": "In r²SCAN+rVV10 the cell's moment is 3 μB at the upper landing and 1 at the top, so the barrier assumes that the spin changes freely on the way.", "r²SCAN+rVV10": 3.17, "HSE06+rVV10": 3.3, "rev-vdW-DF2": 2.95, "RPBE": 3.16}, {"member": "a divacancy", "note": "In r²SCAN+rVV10 the cell's moment is 2 μB at the upper landing and 4 at the top, so the barrier assumes that the spin changes freely on the way. In r²SCAN+rVV10 the opening holds the atom 7.3 eV more tightly than the perfect sheet does, so getting away costs more than passing.", "r²SCAN+rVV10": 1.25, "HSE06+rVV10": 1.21, "rev-vdW-DF2": 1.43, "RPBE": 1.45}, {"member": "a four-atom hole (one B and its three neighbours)", "note": "From above the atom relaxes as far as it does from below, so no barrier was found on the way in. What holds it back is the depth of its minimum. In r²SCAN+rVV10 the opening holds the atom 2.4 eV more tightly than the perfect sheet does, so getting away costs more than passing.", "r²SCAN+rVV10": 0.0}, {"member": "a four-atom hole (one N and its three neighbours)", "note": "From above the atom relaxes as far as it does from below, so no barrier was found on the way in. What holds it back is the depth of its minimum. In r²SCAN+rVV10 the opening holds the atom 9.7 eV more tightly than the perfect sheet does, so getting away costs more than passing.", "r²SCAN+rVV10": 0.0}, {"member": "a four-atom hole (one N and its three neighbours) whose 6 rim atoms are replaced by O", "note": "In r²SCAN+rVV10 the cell's moment is 6 μB at the upper landing and 4 at the top, so the barrier assumes that the spin changes freely on the way. The top is a crossing of two electronic states, and not a smooth saddle. Other functionals would put that crossing elsewhere, so their single points there are probably too low.", "r²SCAN+rVV10": 1.12, "HSE06+rVV10": 0.96, "rev-vdW-DF2": 0.76, "RPBE": 1.3}, {"member": "a four-atom hole (one N and its three neighbours) whose 6 rim atoms each carry one H", "note": "In r²SCAN+rVV10 the cell's moment is 6 μB at the upper landing and 2 at the top, so the barrier assumes that the spin changes freely on the way.", "r²SCAN+rVV10": 1.9, "HSE06+rVV10": 1.9, "rev-vdW-DF2": 1.15, "RPBE": 1.68}, {"member": "a six-atom hole (one ring)", "note": "From above the atom relaxes as far as it does from below, so no barrier was found on the way in. What holds it back is the depth of its minimum. In r²SCAN+rVV10 the opening holds the atom 5.4 eV more tightly than the perfect sheet does, so getting away costs more than passing.", "r²SCAN+rVV10": 0.0}, {"member": "a six-atom hole (one ring) whose 6 rim atoms each carry one H", "note": "A trap lies on the path, out of which the atom has to climb about 2.2 eV in r²SCAN+rVV10, more than the barrier from above. In r²SCAN+rVV10 the cell's moment is 6 μB at the upper landing and 2 at the top, so the barrier assumes that the spin changes freely on the way. The top is a crossing of two electronic states, and not a smooth saddle. Other functionals would put that crossing elsewhere, so their single points there are probably too low.", "r²SCAN+rVV10": 0.79, "HSE06+rVV10": 0.8, "rev-vdW-DF2": 0.26, "RPBE": 0.6}], "agreement": {"margin": 0.1, "all methods": {"on_each_member's_sign": {"agree": 10, "disagree": 0}, "on_each_pair's_order": {"agree": 38, "disagree": 2, "too_close_to_tell": 5}}, "HSE06+rVV10 against r²SCAN+rVV10": {"on_each_member's_sign": {"agree": 10, "disagree": 0}, "on_each_pair's_order": {"agree": 39, "disagree": 1, "too_close_to_tell": 5}, "mean_difference": 0.073, "mean_absolute_difference_as_percent_of_the_mean_size": 5.1, "mean_absolute_difference_in_changes_between_members_as_percent_of_their_mean_size": 9.7}, "rev-vdW-DF2 against r²SCAN+rVV10": {"on_each_member's_sign": {"agree": 10, "disagree": 0}, "on_each_pair's_order": {"agree": 40, "disagree": 1, "too_close_to_tell": 4}, "mean_difference": -0.468, "mean_absolute_difference_as_percent_of_the_mean_size": 21.4, "mean_absolute_difference_in_changes_between_members_as_percent_of_their_mean_size": 27.4}, "RPBE against r²SCAN+rVV10": {"on_each_member's_sign": {"agree": 10, "disagree": 0}, "on_each_pair's_order": {"agree": 42, "disagree": 0, "too_close_to_tell": 3}, "mean_difference": -0.19, "mean_absolute_difference_as_percent_of_the_mean_size": 11.3, "mean_absolute_difference_in_changes_between_members_as_percent_of_their_mean_size": 20.9}}}, {"quantity": "the atom's binding energy in the deepest minimum that was found at the opening with the sheet's atoms in their places, from the free atom (positive where it binds), in eV", "methods_and_checks": ["Plane-wave PAW DFT in our DFT code, on a neutral, free-standing sheet. r²SCAN+rVV10 (in TaS₂ and NbS₂, rev-vdW-DF2) relaxed the minima and paths, which the learned potential PET-MAD-S 1.6 proposed, and the other functionals are single points at its structures. The barriers are unchecked, as we found no measured one for a metal's passage through a known opening. Against related measurements, mostly on supported sheets or bulk crystals, r²SCAN+rVV10 missed two of our marks. Taking a top under the free atom's energy plus 0.3 eV as passable, it gave 4 of 5 reported outcomes (3 of them inferred with DFT's help), but not the only one that was blocked, Au at bilayer silica. For K on graphene it gave a binding 46% (0.46 eV) stronger, and a height just over 7% lower, than those on graphite, against marks of 25% and 7%. It met our marks on 6 bond lengths in graphene's holes (1.2% off on average; 4 are EXAFS fits of N-doped carbon powders) and on adatoms' sites and magnetism (5 of 6 right, but not Co's site). The search can miss a lower path or minimum. A second one, with other random starts and twice the effort, moved 5 of 58 random cases' barriers by over 0.1 eV: one down by 0.4 eV (53%), and four up by 8 to 14%. Another learned potential led DFT to a barrier over 0.1 eV lower in 2 of 27 (by 4 to 5%), and to such a deeper minimum in 1 of 28 (by 7% of its binding). Cells about twice as large moved 10 barriers by 0.05 eV on average (1.5% of their mean, but 45% of the smallest), and their binding energies by up to 7%, though the cases that depend most on the k-mesh weren't among them. In 4 cases VASP, on the same structures, differed by up to 0.02 eV in the barrier (at most 8%) and up to 0.13 eV in the binding energy (29% of that one)."], "members": [{"member": "a 21.8° tilt boundary of pentagons and heptagons, with B–B bonds", "r²SCAN+rVV10": 0.66, "HSE06+rVV10": 0.61, "rev-vdW-DF2": 0.73, "RPBE": 0.31}, {"member": "a 21.8° tilt boundary of pentagons and heptagons, with N–N bonds", "r²SCAN+rVV10": 1.78, "HSE06+rVV10": 1.55, "rev-vdW-DF2": 2.11, "RPBE": 1.71}, {"member": "no defect", "r²SCAN+rVV10": 0.25, "HSE06+rVV10": 0.23, "rev-vdW-DF2": 0.26, "RPBE": -0.13}, {"member": "a single B vacancy", "r²SCAN+rVV10": 9.26, "HSE06+rVV10": 9.55, "rev-vdW-DF2": 9.77, "RPBE": 8.86}, {"member": "a single B vacancy whose 3 rim atoms are replaced by O", "r²SCAN+rVV10": 0.33, "HSE06+rVV10": 0.27, "rev-vdW-DF2": 0.3, "RPBE": -0.19}, {"member": "a single N vacancy", "r²SCAN+rVV10": 3.62, "HSE06+rVV10": 3.72, "rev-vdW-DF2": 4.06, "RPBE": 3.27}, {"member": "a divacancy", "r²SCAN+rVV10": 7.58, "HSE06+rVV10": 7.77, "rev-vdW-DF2": 8.0, "RPBE": 6.98}, {"member": "a four-atom hole (one B and its three neighbours)", "r²SCAN+rVV10": 2.63, "HSE06+rVV10": 2.7, "rev-vdW-DF2": 3.05, "RPBE": 2.03}, {"member": "a four-atom hole (one N and its three neighbours)", "r²SCAN+rVV10": 9.9, "HSE06+rVV10": 9.66, "rev-vdW-DF2": 9.66, "RPBE": 8.34}, {"member": "a four-atom hole (one N and its three neighbours) whose 6 rim atoms are replaced by O", "note": "The top is a crossing of two electronic states, and not a smooth saddle. Other functionals would put that crossing elsewhere, so their single points there are probably too low.", "r²SCAN+rVV10": 0.42, "HSE06+rVV10": 0.33, "rev-vdW-DF2": 0.35, "RPBE": -0.19}, {"member": "a four-atom hole (one N and its three neighbours) whose 6 rim atoms each carry one H", "note": "In r²SCAN+rVV10 a minimum with an atom of the sheet out of its place lies 0.92 eV deeper.", "r²SCAN+rVV10": 0.32, "HSE06+rVV10": 0.29, "rev-vdW-DF2": 0.33, "RPBE": -0.1}, {"member": "a six-atom hole (one ring)", "r²SCAN+rVV10": 5.65, "HSE06+rVV10": 5.56, "rev-vdW-DF2": 6.03, "RPBE": 5.37}, {"member": "a six-atom hole (one ring) whose 6 rim atoms each carry one H", "note": "In r²SCAN+rVV10 a minimum with an atom of the sheet out of its place lies 1.44 eV deeper. The top is a crossing of two electronic states, and not a smooth saddle. Other functionals would put that crossing elsewhere, so their single points there are probably too low.", "r²SCAN+rVV10": 0.32, "HSE06+rVV10": 0.28, "rev-vdW-DF2": 0.33, "RPBE": -0.08}], "agreement": {"margin": 0.1, "all methods": {"on_each_member's_sign": {"agree": 8, "disagree": 3, "too_close_to_tell": 2}, "on_each_pair's_order": {"agree": 67, "disagree": 1, "too_close_to_tell": 10}}, "HSE06+rVV10 against r²SCAN+rVV10": {"on_each_member's_sign": {"agree": 13, "disagree": 0}, "on_each_pair's_order": {"agree": 68, "disagree": 0, "too_close_to_tell": 10}, "mean_difference": -0.0154, "mean_absolute_difference_as_percent_of_the_mean_size": 3.5, "mean_absolute_difference_in_changes_between_members_as_percent_of_their_mean_size": 4.2}, "rev-vdW-DF2 against r²SCAN+rVV10": {"on_each_member's_sign": {"agree": 13, "disagree": 0}, "on_each_pair's_order": {"agree": 67, "disagree": 1, "too_close_to_tell": 10}, "mean_difference": 0.174, "mean_absolute_difference_as_percent_of_the_mean_size": 6.9, "mean_absolute_difference_in_changes_between_members_as_percent_of_their_mean_size": 7.1}, "RPBE against r²SCAN+rVV10": {"on_each_member's_sign": {"agree": 8, "disagree": 3, "too_close_to_tell": 2}, "on_each_pair's_order": {"agree": 67, "disagree": 1, "too_close_to_tell": 10}, "mean_difference": -0.503, "mean_absolute_difference_as_percent_of_the_mean_size": 15.3, "mean_absolute_difference_in_changes_between_members_as_percent_of_their_mean_size": 8.1}}}]}